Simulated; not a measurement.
{"material": "amorphous In₀.₇Si₀.₃O₁N₀.₄₃ on Ge", "family": "amorphous insulators on silicon, germanium and other cubic channels", "design": {"channel": "Ge", "host": "In", "guest": "Si", "share": 0.3, "nitrogen": 0.3}, "what": "one periodic stack of amorphous In₀.₇Si₀.₃O₁N₀.₄₃ and Ge(001), with two interfaces", "formula": "In42Ge88N30O70Si18", "method": "A stack is periodic, with two abrupt interfaces on Ge(001), and has no native oxide, interlayer, hydrogen or fixed charge. The insulator has just enough extra anions to take the electrons of the faces' cut bonds. The insulator was melted and quenched between the faces by the learned potential PET-MAD, with every mass set to 25 u, under restraints that keep the channel whole, its back bonds free of anions, the anions apart and the film unpolarised. Then r²SCAN relaxed it for up to about eight steps at one k-point, with the channel's inner planes held, and lined up the two sides by the potentials at their atoms. The insulator's edges are medians over 5 cells of the glass alone, which PET-MAD quenched and r²SCAN relaxed. They are from PBE0 with 1/ε∞ of exact exchange, in one snapshot of PET-MAD's zero-point and 300 K vibrations. The channel's edges are HSE06's at r²SCAN's lattice, with the valence edge raised as spin–orbit coupling raises r²SCAN's. The code is our DFT code, but for the channel's lattice and spin–orbit shift and the glass's ε∞, which are VASP's.", "check_against_measurements": {"summary": "This method failed its check, against internal photoemission from one group on 12 channels and photoemission from seven groups on silicon. Between channels, a change in the insulator's conduction edge over the channel's valence edge was 0.68 eV off (root mean square), where 0.5 was allowed and predicting no change gives 0.70. A change of insulator was 0.69 eV off for electrons, against 0.64, and 0.87 for holes, against 0.92. Without silica, both were about twice as far off as predicting no change. Against internal photoemission, the conduction edges of insulators other than silica lay 0.5 eV too low on silicon, on average, and 0.5 eV too high on germanium. Barriers for holes were 0.7 eV too high on average, and Al₂O₃'s and HfO₂'s on silicon 0.9 to 2.3 eV too high. Nine of the alloy channels weren't compared, SiGe among them. The channel's gap, which the barrier for electrons subtracts, is unchecked, as are the density, the permittivity and the bonds.", "properties": {}}, "caveats": ["The potential feels no long-range field, and it sets where the ions near the interface end up, and so the interface's dipole. Melting eight pairs again in r²SCAN moved their mean barriers by up to 0.7 eV, and the standard errors leave that out.", "A stack has a gap if r²SCAN gives it over 0.3 eV at its one k-point. The others are averaged in, and the mean is unsound if they are the majority.", "By our own rule, a cell is partly crystallised if its cations' strongest Bragg peak is over half a perfect crystal's. Glassy ones have 0.15 to 0.4 of it, and some lie between.", "The hybrid's gaps of these glasses can miss those of real films by about 2 eV either way. Silica's is 9.9 eV against a measured 8.9 (Afanas'ev and Stesmans, 2000)."], "this_stack": {"electron_barrier_ev": null, "hole_barrier_ev": null, "r2scan_gap_at_one_k_point_ev": 0.298}, "mean_of_all_stacks": {"electron_barrier_ev": null, "hole_barrier_ev": null, "percent_with_a_gap": 40.0}, "partly_crystallised": false, "strongest_bragg_peak_of_the_cations": 0.277, "mean_atom_of_the_channel_faces": {"bonds_to_insulator_anions": 1.938, "bonds_to_insulator_cations": 0.062, "bonds_along_the_face": 0.0, "share_with_under_four_bonds": 0.062}, "largest_force_left_ev_angstrom": 0.106, "quench_ps": 14.1, "structure_from_learned_potential": {"lattice_angstrom": [[11.361, 0.0, 0.0], [0.0, 11.361, 0.0], [0.0, 0.0, 33.562]], "sites_fractional": [["Ge", 0.0052, 0.9813, 0.434], ["Ge", 0.2979, 0.2656, 0.4298], ["Ge", 0.9785, 0.4764, 0.4265], ["Ge", 0.2768, 0.7852, 0.4266], ["Ge", 0.4962, 0.9895, 0.4169], ["Ge", 0.7781, 0.267, 0.4213], ["Ge", 0.4834, 0.4893, 0.4211], ["Ge", 0.775, 0.781, 0.4336], ["Ge", 0.1361, 0.37, 0.3885], ["Ge", 0.3837, 0.1329, 0.3785], ["Ge", 0.1274, 0.8776, 0.3831], ["Ge", 0.3709, 0.6309, 0.3825], ["Ge", 0.6263, 0.3746, 0.3819], ["Ge", 0.8912, 0.118, 0.3847], ["Ge", 0.6393, 0.8711, 0.3822], ["Ge", 0.8733, 0.6305, 0.3875], ["Ge", 0.0071, 0.2506, 0.3416], ["Ge", 0.2496, 0.0043, 0.3397], ["Ge", 0.0007, 0.7501, 0.3415], ["Ge", 0.2472, 0.5013, 0.3412], ["Ge", 0.5065, 0.2547, 0.3372], ["Ge", 0.7571, 0.0033, 0.3403], ["Ge", 0.5041, 0.7501, 0.3402], ["Ge", 0.7515, 0.5046, 0.3412], ["Ge", 0.125, 0.125, 0.2962], ["Ge", 0.375, 0.375, 0.2962], ["Ge", 0.125, 0.625, 0.2962], ["Ge", 0.375, 0.875, 0.2962], ["Ge", 0.625, 0.125, 0.2962], ["Ge", 0.875, 0.375, 0.2962], ["Ge", 0.625, 0.625, 0.2962], ["Ge", 0.875, 0.875, 0.2962], ["Ge", 0.0, 0.0, 0.2539], ["Ge", 0.25, 0.25, 0.2539], ["Ge", 0.0, 0.5, 0.2539], ["Ge", 0.25, 0.75, 0.2539], ["Ge", 0.5, 0.0, 0.2539], ["Ge", 0.75, 0.25, 0.2539], ["Ge", 0.5, 0.5, 0.2539], ["Ge", 0.75, 0.75, 0.2539], ["Ge", 0.125, 0.375, 0.2116], ["Ge", 0.375, 0.125, 0.2116], ["Ge", 0.125, 0.875, 0.2116], ["Ge", 0.375, 0.625, 0.2116], ["Ge", 0.625, 0.375, 0.2116], ["Ge", 0.875, 0.125, 0.2116], ["Ge", 0.625, 0.875, 0.2116], ["Ge", 0.875, 0.625, 0.2116], ["Ge", 0.0, 0.25, 0.1692], ["Ge", 0.25, 0.0, 0.1692], ["Ge", 0.0, 0.75, 0.1692], ["Ge", 0.25, 0.5, 0.1692], ["Ge", 0.5, 0.25, 0.1692], ["Ge", 0.75, 0.0, 0.1692], ["Ge", 0.5, 0.75, 0.1692], ["Ge", 0.75, 0.5, 0.1692], ["Ge", 0.125, 0.125, 0.1269], ["Ge", 0.375, 0.375, 0.1269], ["Ge", 0.125, 0.625, 0.1269], ["Ge", 0.375, 0.875, 0.1269], ["Ge", 0.625, 0.125, 0.1269], ["Ge", 0.875, 0.375, 0.1269], ["Ge", 0.625, 0.625, 0.1269], ["Ge", 0.875, 0.875, 0.1269], ["Ge", 0.0019, 0.9915, 0.0838], ["Ge", 0.2452, 0.2545, 0.0837], ["Ge", 0.0117, 0.4915, 0.0807], ["Ge", 0.2515, 0.7407, 0.0815], ["Ge", 0.5045, 0.9976, 0.0864], ["Ge", 0.7635, 0.2401, 0.0852], ["Ge", 0.501, 0.5027, 0.0823], ["Ge", 0.7492, 0.7498, 0.083], ["Ge", 0.1335, 0.3583, 0.03], ["Ge", 0.3795, 0.1269, 0.0488], ["Ge", 0.1261, 0.8694, 0.0399], ["Ge", 0.372, 0.6144, 0.0336], ["Ge", 0.6396, 0.3699, 0.0474], ["Ge", 0.8771, 0.1085, 0.0389], ["Ge", 0.6257, 0.8825, 0.0409], ["Ge", 0.8817, 0.6239, 0.043], ["Ge", 0.0335, 0.1746, 0.9917], ["Ge", 0.2604, 0.0057, 0.0054], ["Ge", 0.9864, 0.7545, 0.9965], ["Ge", 0.3153, 0.4348, 0.9844], ["Ge", 0.5227, 0.2359, 0.0093], ["Ge", 0.7174, 0.0269, 0.992], ["Ge", 0.4655, 0.7918, 0.002], ["Ge", 0.7618, 0.4893, 0.0026], ["O", 0.3023, 0.1934, 0.4762], ["N", 0.2132, 0.5069, 0.6694], ["Si", 0.2589, 0.9971, 0.8486], ["In", 0.0041, 0.1018, 0.8963], ["O", 0.6073, 0.2173, 0.8742], ["Si", 0.659, 0.0649, 0.6525], ["O", 0.0904, 0.8888, 0.7291], ["N", 0.7846, 0.8376, 0.8539], ["In", 0.0976, 0.765, 0.5211], ["N", 0.7652, 0.0052, 0.684], ["In", 0.8999, 0.6013, 0.7202], ["O", 0.2727, 0.0639, 0.6141], ["N", 0.0912, 0.0282, 0.4773], ["N", 0.698, 0.391, 0.6963], ["O", 0.4179, 0.1757, 0.5635], ["O", 0.0248, 0.4862, 0.5828], ["In", 0.3662, 0.4474, 0.6301], ["In", 0.4801, 0.7505, 0.605], ["O", 0.5564, 0.7147, 0.8767], ["In", 0.8658, 0.7425, 0.8068], ["N", 0.0274, 0.9308, 0.6473], ["O", 0.3943, 0.2256, 0.7845], ["O", 0.7499, 0.1891, 0.468], ["In", 0.0114, 0.4846, 0.7952], ["In", 0.5273, 0.6224, 0.7359], ["N", 0.5643, 0.5027, 0.7829], ["O", 0.4126, 0.1811, 0.9155], ["O", 0.185, 0.5878, 0.5348], ["Si", 0.0671, 0.0576, 0.5272], ["In", 0.5449, 0.6485, 0.5068], ["Si", 0.7504, 0.521, 0.9288], ["O", 0.9619, 0.1494, 0.5361], ["Si", 0.0284, 0.3829, 0.8755], ["N", 0.0542, 0.7918, 0.8071], ["N", 0.2759, 0.3906, 0.5673], ["In", 0.8403, 0.3489, 0.6493], ["In", 0.2731, 0.1123, 0.7576], ["O", 0.6596, 0.4768, 0.8947], ["In", 0.712, 0.82, 0.687], ["N", 0.8425, 0.9531, 0.7831], ["O", 0.8236, 0.4241, 0.9561], ["In", 0.5549, 0.2841, 0.6773], ["O", 0.3489, 0.689, 0.9141], ["In", 0.8165, 0.6806, 0.5285], ["O", 0.3781, 0.3945, 0.4456], ["O", 0.8938, 0.8767, 0.4504], ["N", 0.2946, 0.4109, 0.9308], ["O", 0.5428, 0.0885, 0.6821], ["O", 0.0447, 0.6494, 0.9611], ["Si", 0.032, 0.8371, 0.6879], ["O", 0.562, 0.0543, 0.4591], ["O", 0.8494, 0.6228, 0.9126], ["In", 0.0694, 0.581, 0.6351], ["O", 0.9019, 0.8458, 0.9654], ["N", 0.8823, 0.3663, 0.4468], ["N", 0.342, 0.7256, 0.7364], ["O", 0.201, 0.0107, 0.8043], ["Si", 0.0107, 0.2533, 0.7395], ["O", 0.6337, 0.7285, 0.639], ["O", 0.0373, 0.7354, 0.8871], ["O", 0.6809, 0.58, 0.967], ["O", 0.476, 0.5638, 0.6782], ["Si", 0.6872, 0.4376, 0.5664], ["Si", 0.435, 0.8392, 0.7501], ["O", 0.1114, 0.399, 0.8366], ["Si", 0.3079, 0.5362, 0.556], ["In", 0.8028, 0.8314, 0.9149], ["Si", 0.3094, 0.0871, 0.5674], ["O", 0.051, 0.5047, 0.9015], ["N", 0.6946, 0.2286, 0.7856], ["In", 0.6579, 0.5555, 0.6599], ["In", 0.4833, 0.3483, 0.905], ["N", 0.0746, 0.927, 0.5538], ["O", 0.0472, 0.3863, 0.5175], ["O", 0.4769, 0.9031, 0.903], ["In", 0.3943, 0.4092, 0.793], ["O", 0.0742, 0.2739, 0.9022], ["In", 0.6075, 0.1952, 0.5791], ["In", 0.5308, 0.879, 0.8433], ["N", 0.3887, 0.2837, 0.654], ["O", 0.5498, 0.2714, 0.4923], ["O", 0.7133, 0.6459, 0.7125], ["Si", 0.7926, 0.975, 0.8319], ["In", 0.0295, 0.9725, 0.7816], ["In", 0.1699, 0.7229, 0.7596], ["O", 0.5331, 0.7866, 0.5467], ["Si", 0.0525, 0.5205, 0.536], ["O", 0.4719, 0.7987, 0.795], ["N", 0.9771, 0.6222, 0.5092], ["O", 0.2172, 0.7814, 0.4753], ["O", 0.6485, 0.0118, 0.8289], ["In", 0.7707, 0.0916, 0.7441], ["O", 0.3283, 0.9688, 0.5414], ["In", 0.5708, 0.5589, 0.8438], ["Si", 0.4691, 0.7598, 0.9144], ["O", 0.0821, 0.1519, 0.7633], ["In", 0.2405, 0.2193, 0.9257], ["N", 0.8472, 0.5706, 0.7836], ["O", 0.7092, 0.9706, 0.9405], ["In", 0.1914, 0.8832, 0.6094], ["Si", 0.9971, 0.6276, 0.9164], ["In", 0.1027, 0.3026, 0.574], ["In", 0.6616, 0.9218, 0.555], ["In", 0.3829, 0.9988, 0.6727], ["Si", 0.179, 0.4652, 0.7176], ["In", 0.7806, 0.2411, 0.8446], ["N", 0.0846, 0.5611, 0.7425], ["O", 0.182, 0.14, 0.5469], ["O", 0.1108, 0.3309, 0.7147], ["N", 0.6074, 0.1381, 0.9779], ["O", 0.2933, 0.4454, 0.7454], ["In", 0.941, 0.8573, 0.5951], ["Si", 0.6207, 0.1496, 0.4893], ["In", 0.3105, 0.679, 0.6747], ["O", 0.4574, 0.3507, 0.9787], ["In", 0.5541, 0.0697, 0.9208], ["O", 0.6807, 0.5558, 0.5388], ["In", 0.8856, 0.288, 0.505], ["O", 0.2445, 0.0973, 0.6973], ["Si", 0.1322, 0.758, 0.8495], ["N", 0.7898, 0.8046, 0.5715], ["O", 0.5672, 0.5758, 0.4524], ["N", 0.3497, 0.8391, 0.6417], ["In", 0.9389, 0.0911, 0.6556], ["N", 0.702, 0.2025, 0.6351], ["O", 0.1185, 0.7286, 0.6765], ["N", 0.8692, 0.0815, 0.8567], ["O", 0.1889, 0.0796, 0.8812], ["O", 0.2263, 0.8614, 0.8615], ["N", 0.6557, 0.0875, 0.5328], ["O", 0.407, 0.5314, 0.5204], ["N", 0.3571, 0.6076, 0.5978], ["O", 0.9391, 0.1374, 0.9519], ["O", 0.3993, 0.0256, 0.8413], ["O", 0.5583, 0.3756, 0.5716], ["O", 0.6131, 0.9839, 0.6158], ["N", 0.4201, 0.4492, 0.8547], ["In", 0.2826, 0.9992, 0.4817], ["O", 0.1986, 0.6357, 0.8402], ["N", 0.1761, 0.1107, 0.9739], ["O", 0.9153, 0.185, 0.7108], ["In", 0.405, 0.326, 0.5233], ["O", 0.9301, 0.3378, 0.7669], ["O", 0.3657, 0.905, 0.9829], ["In", 0.2801, 0.5406, 0.885], ["O", 0.7367, 0.4699, 0.6113], ["O", 0.5525, 0.8148, 0.7228], ["In", 0.7234, 0.4088, 0.7603], ["O", 0.0809, 0.728, 0.5953], ["O", 0.8908, 0.3732, 0.8639], ["O", 0.7784, 0.3405, 0.55], ["O", 0.7119, 0.7471, 0.4806], ["In", 0.5341, 0.1595, 0.8171], ["O", 0.92, 0.5144, 0.666], ["N", 0.0268, 0.2459, 0.6316], ["O", 0.536, 0.7525, 0.9568], ["N", 0.3801, 0.9033, 0.4396], ["O", 0.3925, 0.9725, 0.7423], ["In", 0.2089, 0.2324, 0.6583], ["O", 0.9028, 0.7792, 0.6981]]}, "structure_after_r2scan": {"lattice_angstrom": [[11.361, 0.0, 0.0], [0.0, 11.361, 0.0], [0.0, 0.0, 33.562]], "sites_fractional": [["Ge", 0.9969, 0.9854, 0.4318], ["Ge", 0.2935, 0.2633, 0.4277], ["Ge", 0.9697, 0.4701, 0.4191], ["Ge", 0.2698, 0.7876, 0.4257], ["Ge", 0.4896, 0.9888, 0.4157], ["Ge", 0.769, 0.2679, 0.4187], ["Ge", 0.4782, 0.4882, 0.4201], ["Ge", 0.7673, 0.7855, 0.4315], ["Ge", 0.1351, 0.3676, 0.3865], ["Ge", 0.3815, 0.1318, 0.3774], ["Ge", 0.1228, 0.8796, 0.3827], ["Ge", 0.3676, 0.6312, 0.3827], ["Ge", 0.6197, 0.3754, 0.3809], ["Ge", 0.883, 0.1194, 0.3839], ["Ge", 0.6327, 0.8731, 0.3809], ["Ge", 0.8689, 0.6346, 0.3863], ["Ge", 0.0027, 0.2487, 0.3405], ["Ge", 0.2478, 0.0029, 0.3389], ["Ge", 0.9996, 0.7504, 0.3403], ["Ge", 0.2469, 0.5011, 0.3402], ["Ge", 0.5041, 0.2534, 0.3361], ["Ge", 0.754, 0.0019, 0.339], ["Ge", 0.5011, 0.7482, 0.3395], ["Ge", 0.7495, 0.5028, 0.3403], ["Ge", 0.125, 0.125, 0.2962], ["Ge", 0.375, 0.375, 0.2962], ["Ge", 0.125, 0.625, 0.2962], ["Ge", 0.375, 0.875, 0.2962], ["Ge", 0.625, 0.125, 0.2962], ["Ge", 0.875, 0.375, 0.2962], ["Ge", 0.625, 0.625, 0.2962], ["Ge", 0.875, 0.875, 0.2962], ["Ge", 0.0, 0.0, 0.2539], ["Ge", 0.25, 0.25, 0.2539], ["Ge", 0.0, 0.5, 0.2539], ["Ge", 0.25, 0.75, 0.2539], ["Ge", 0.5, 0.0, 0.2539], ["Ge", 0.75, 0.25, 0.2539], ["Ge", 0.5, 0.5, 0.2539], ["Ge", 0.75, 0.75, 0.2539], ["Ge", 0.125, 0.375, 0.2116], ["Ge", 0.375, 0.125, 0.2116], ["Ge", 0.125, 0.875, 0.2116], ["Ge", 0.375, 0.625, 0.2116], ["Ge", 0.625, 0.375, 0.2116], ["Ge", 0.875, 0.125, 0.2116], ["Ge", 0.625, 0.875, 0.2116], ["Ge", 0.875, 0.625, 0.2116], ["Ge", 0.0, 0.25, 0.1692], ["Ge", 0.25, 0.0, 0.1692], ["Ge", 0.0, 0.75, 0.1692], ["Ge", 0.25, 0.5, 0.1692], ["Ge", 0.5, 0.25, 0.1692], ["Ge", 0.75, 0.0, 0.1692], ["Ge", 0.5, 0.75, 0.1692], ["Ge", 0.75, 0.5, 0.1692], ["Ge", 0.125, 0.125, 0.1269], ["Ge", 0.375, 0.375, 0.1269], ["Ge", 0.125, 0.625, 0.1269], ["Ge", 0.375, 0.875, 0.1269], ["Ge", 0.625, 0.125, 0.1269], ["Ge", 0.875, 0.375, 0.1269], ["Ge", 0.625, 0.625, 0.1269], ["Ge", 0.875, 0.875, 0.1269], ["Ge", 0.0005, 0.9923, 0.0829], ["Ge", 0.2419, 0.2557, 0.0846], ["Ge", 0.0108, 0.4925, 0.0809], ["Ge", 0.2499, 0.7409, 0.0808], ["Ge", 0.5043, 0.9966, 0.0865], ["Ge", 0.762, 0.2428, 0.0853], ["Ge", 0.4985, 0.5065, 0.0826], ["Ge", 0.7487, 0.7493, 0.0835], ["Ge", 0.1286, 0.3573, 0.0299], ["Ge", 0.3755, 0.1277, 0.0507], ["Ge", 0.1254, 0.8698, 0.038], ["Ge", 0.3693, 0.6165, 0.0315], ["Ge", 0.6357, 0.3733, 0.0482], ["Ge", 0.8742, 0.1114, 0.0381], ["Ge", 0.6267, 0.8816, 0.0405], ["Ge", 0.8799, 0.6237, 0.043], ["Ge", 0.0319, 0.1745, 0.9909], ["Ge", 0.2602, 0.0116, 0.0051], ["Ge", 0.9788, 0.7567, 0.9961], ["Ge", 0.3049, 0.4348, 0.9838], ["Ge", 0.5128, 0.2425, 0.012], ["Ge", 0.7088, 0.0316, 0.9931], ["Ge", 0.4702, 0.7927, 0.9997], ["Ge", 0.7547, 0.4928, 0.0035], ["O", 0.2933, 0.1931, 0.4744], ["N", 0.19, 0.5193, 0.6682], ["Si", 0.2386, 0.0037, 0.846], ["In", 0.9862, 0.1165, 0.8929], ["O", 0.591, 0.2724, 0.8592], ["Si", 0.6386, 0.0723, 0.6496], ["O", 0.0606, 0.9001, 0.7281], ["N", 0.7699, 0.8506, 0.8553], ["In", 0.0812, 0.7754, 0.5187], ["N", 0.7437, 0.0107, 0.6809], ["In", 0.8756, 0.6134, 0.7187], ["O", 0.256, 0.0741, 0.6129], ["N", 0.0811, 0.0322, 0.4758], ["N", 0.6758, 0.4, 0.6921], ["O", 0.4051, 0.1811, 0.5618], ["O", 0.0076, 0.4952, 0.5809], ["In", 0.341, 0.459, 0.6291], ["In", 0.4559, 0.7583, 0.6019], ["O", 0.5265, 0.7183, 0.8713], ["In", 0.8429, 0.7553, 0.8062], ["N", 0.0071, 0.9424, 0.6452], ["O", 0.3711, 0.2341, 0.7826], ["O", 0.7405, 0.1962, 0.4663], ["In", 0.9853, 0.4959, 0.794], ["In", 0.506, 0.6333, 0.7348], ["N", 0.5416, 0.5066, 0.7802], ["O", 0.4078, 0.1772, 0.9125], ["O", 0.1678, 0.5957, 0.5327], ["Si", 0.0547, 0.0664, 0.5251], ["In", 0.5273, 0.6528, 0.5044], ["Si", 0.7324, 0.5317, 0.9304], ["O", 0.9535, 0.1634, 0.5342], ["Si", 0.0137, 0.3918, 0.8724], ["N", 0.0328, 0.8001, 0.8064], ["N", 0.2588, 0.3955, 0.5646], ["In", 0.8208, 0.359, 0.6465], ["In", 0.2495, 0.1208, 0.756], ["O", 0.6375, 0.4945, 0.897], ["In", 0.6881, 0.8274, 0.6821], ["N", 0.8161, 0.958, 0.7827], ["O", 0.8067, 0.4302, 0.9554], ["In", 0.5326, 0.291, 0.6744], ["O", 0.3301, 0.6838, 0.9163], ["In", 0.7987, 0.6895, 0.5263], ["O", 0.3689, 0.3945, 0.4432], ["O", 0.887, 0.8785, 0.4478], ["N", 0.2847, 0.4092, 0.9296], ["O", 0.5218, 0.0978, 0.6788], ["O", 0.0328, 0.6526, 0.9596], ["Si", 0.0085, 0.8488, 0.6859], ["O", 0.5603, 0.0556, 0.4564], ["O", 0.8329, 0.6308, 0.9133], ["In", 0.0469, 0.5922, 0.6335], ["O", 0.8855, 0.8462, 0.9673], ["N", 0.8744, 0.3683, 0.4429], ["N", 0.3195, 0.739, 0.7365], ["O", 0.1773, 0.0175, 0.8023], ["Si", 0.9863, 0.2634, 0.7378], ["O", 0.6115, 0.7335, 0.6347], ["O", 0.0183, 0.7433, 0.8865], ["O", 0.6713, 0.5897, 0.9706], ["O", 0.4526, 0.5731, 0.6773], ["Si", 0.671, 0.4456, 0.5637], ["Si", 0.4177, 0.8521, 0.7466], ["O", 0.0951, 0.4103, 0.8332], ["Si", 0.2899, 0.5412, 0.553], ["In", 0.7872, 0.8393, 0.9163], ["Si", 0.2955, 0.0939, 0.5663], ["O", 0.0349, 0.5128, 0.8991], ["N", 0.675, 0.2277, 0.7787], ["In", 0.634, 0.5635, 0.6572], ["In", 0.4709, 0.349, 0.9011], ["N", 0.0569, 0.9364, 0.5522], ["O", 0.0295, 0.3981, 0.5148], ["O", 0.4427, 0.8996, 0.9006], ["In", 0.3678, 0.4172, 0.7916], ["O", 0.0619, 0.2844, 0.8992], ["In", 0.596, 0.2035, 0.5755], ["In", 0.5071, 0.8899, 0.8417], ["N", 0.3646, 0.2953, 0.6529], ["O", 0.5366, 0.273, 0.4899], ["O", 0.6886, 0.6558, 0.71], ["Si", 0.7705, 0.9862, 0.8321], ["In", 0.0038, 0.983, 0.7815], ["In", 0.1449, 0.7344, 0.7578], ["O", 0.5128, 0.7924, 0.5436], ["Si", 0.0345, 0.5315, 0.5341], ["O", 0.476, 0.8144, 0.7891], ["N", 0.9606, 0.6347, 0.5078], ["O", 0.207, 0.7904, 0.4746], ["O", 0.6273, 0.0246, 0.8314], ["In", 0.7486, 0.0909, 0.7404], ["O", 0.3134, 0.9722, 0.5419], ["In", 0.5526, 0.5565, 0.8421], ["Si", 0.448, 0.7565, 0.9114], ["O", 0.0576, 0.1629, 0.7622], ["In", 0.2317, 0.2213, 0.9233], ["N", 0.8227, 0.5841, 0.7822], ["O", 0.6853, 0.9679, 0.9434], ["In", 0.1713, 0.8938, 0.6074], ["Si", 0.9808, 0.6342, 0.9155], ["In", 0.0849, 0.3103, 0.5707], ["In", 0.6408, 0.9266, 0.5526], ["In", 0.3615, 0.0081, 0.6705], ["Si", 0.1542, 0.4757, 0.7161], ["In", 0.7655, 0.2551, 0.837], ["N", 0.0604, 0.572, 0.7411], ["O", 0.1704, 0.1467, 0.545], ["O", 0.085, 0.342, 0.7129], ["N", 0.5915, 0.1373, 0.9812], ["O", 0.2691, 0.4547, 0.7434], ["In", 0.9214, 0.8676, 0.5929], ["Si", 0.6113, 0.1534, 0.4869], ["In", 0.2887, 0.6907, 0.6745], ["O", 0.443, 0.3497, 0.9799], ["In", 0.4989, 0.037, 0.9378], ["O", 0.664, 0.5645, 0.5369], ["In", 0.8718, 0.2973, 0.5022], ["O", 0.2222, 0.1061, 0.6956], ["Si", 0.112, 0.7652, 0.8484], ["N", 0.77, 0.8117, 0.57], ["O", 0.5628, 0.569, 0.4528], ["N", 0.3282, 0.8468, 0.6399], ["In", 0.9171, 0.1018, 0.6531], ["N", 0.6853, 0.2088, 0.6324], ["O", 0.0976, 0.7413, 0.6759], ["N", 0.8545, 0.0968, 0.8519], ["O", 0.1726, 0.0882, 0.8789], ["O", 0.206, 0.8691, 0.8599], ["N", 0.6464, 0.0924, 0.5307], ["O", 0.3887, 0.5351, 0.5173], ["N", 0.3382, 0.6138, 0.5947], ["O", 0.9376, 0.1366, 0.9511], ["O", 0.3777, 0.0306, 0.8373], ["O", 0.5426, 0.3821, 0.5681], ["O", 0.5917, 0.9911, 0.6132], ["N", 0.3967, 0.4557, 0.8528], ["In", 0.2719, 0.9983, 0.4811], ["O", 0.1809, 0.6441, 0.84], ["N", 0.1758, 0.1138, 0.9731], ["O", 0.8934, 0.1936, 0.7087], ["In", 0.3906, 0.3301, 0.5208], ["O", 0.9052, 0.3489, 0.765], ["O", 0.3826, 0.9266, 0.9806], ["In", 0.2592, 0.5422, 0.8843], ["O", 0.7169, 0.4772, 0.609], ["O", 0.5229, 0.8253, 0.7143], ["In", 0.6949, 0.4099, 0.7558], ["O", 0.0603, 0.738, 0.5942], ["O", 0.8768, 0.3835, 0.8596], ["O", 0.7638, 0.3492, 0.5475], ["O", 0.6981, 0.7548, 0.4775], ["In", 0.5156, 0.17, 0.8135], ["O", 0.8976, 0.5248, 0.6645], ["N", 0.0069, 0.256, 0.6288], ["O", 0.5276, 0.7564, 0.9518], ["N", 0.3748, 0.9036, 0.4397], ["O", 0.3742, 0.9859, 0.7402], ["In", 0.1861, 0.2409, 0.6565], ["O", 0.8792, 0.7881, 0.6941]]}, "definitions": "The barrier for holes is the channel's valence edge less the insulator's, and that for electrons is the insulator's conduction edge less the channel's. By our own rule, the glass's valence edge passes over one filled level for every 20 anions, which in oxides usually puts it 0.2 to 0.7 eV under the highest, and with nitrogen can put it further. Its conduction edge passes over up to as many empty levels that are spread over fewer than ten atoms.", "notes_on_the_results": {"why_null": "Most of this design's stacks have no gap, so charge can cross their interfaces and pin the line-up. The mean barriers are left null, as are those of each stack with no gap."}, "run_times": ["r²SCAN and HSE06 on the channel's crystal in our DFT code (8 atoms): 44 s on 16 vCPUs (Intel Xeon).", "melt, quench and vibrations of the glass with PET-MAD, 6 runs (122 atoms): 1,439 to 3,955 s each on 4 vCPUs (AMD EPYC, Intel Xeon).", "r²SCAN relaxation of the glass in our DFT code, 6 runs (122 atoms): 338 to 1,231 s each on 16 vCPUs (Intel Xeon).", "levels of the glass in our DFT code, once with HSE06 and twice with dielectric-dependent PBE0, 5 runs (122 atoms): 363 to 895 s each on 16 vCPUs (AMD EPYC, Intel Xeon).", "melt and quench of the insulator on the channel with PET-MAD, 10 runs (248 atoms): 619 to 1,505 s each on 16 vCPUs (AMD EPYC, Intel Xeon).", "r²SCAN relaxation of the stack in our DFT code, 10 runs (248 atoms): 288 to 809 s each on 16 vCPUs (AMD EPYC, Intel Xeon)."]}